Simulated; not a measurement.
{"formula": "YP5", "space_group": "P2_1/m", "property": "point defect", "of": {"defect": "Y vacancy"}, "method": {"name": "HSE06 supercell at one k-point, with the atoms held where r²SCAN left them after a search in PBEsol, and corrected for its size", "program": "VASP 6.6.1, with our DFT code for the band gap and the permittivities, and pydefect 0.10.1 for the correction", "known_error": "This sort of defect wasn't checked systematically, but donors' levels deeper than 0.1 eV were 0.3 eV from measured ones on average, and anion vacancies' 0.5 eV."}, "notes": ["Charges from +3 to −3 were calculated, in a supercell of 48 atoms whose images lie 10.2 Å apart. There, at one mean-value k-point, away from Γ, VASP relaxed 24 defect structures with PBEsol, and then, with r²SCAN, the best at each charge that the defect held. A relaxation stops, often at its first step in the second functional, once it is predicted to gain under 4 meV more in the first or 8 meV in the second, and that gain is counted. One that runs out of steps may have up to 50 meV left. The size correction (after Kumagai and Oba) uses a static permittivity of 12.4 to 14.7 by axis.", "Only the nearest neighbours are listed, so longer bonds may be left out."], "caution": "Some of these results are doubtful; see the notes after them.", "values": {"host_band_gap_eV": 0.71, "stable_charges": null, "transition_levels": [{"charges": "+1/0", "above_valence_band_eV": 0.11, "below_conduction_band_eV": 0.6}, {"charges": "0/-2", "above_valence_band_eV": null, "below_conduction_band_eV": null}]}, "structure": {"cell": {"a": 4.97, "b": 9.419, "c": 5.367, "beta": 102.24}, "sites": [["Y", "2e", 0.003, 0.25, 0.3475], ["P", "2e", 0.2809, 0.25, 0.8936], ["P", "4f", 0.2881, 0.5287, 0.4035], ["P", "4f", 0.3847, 0.5919, 0.0456]], "relaxed_in": "r²SCAN", "starting_structure": "a calculated one from the Materials Project"}, "ground_state": {"method": "r²SCAN", "program": "our DFT code", "energy_above_hull_meV_per_atom": 0, "magnetic_order": "none"}, "notes_on_the_results": {"notes": ["VASP then ran HSE06 on seven of the defect's structures and on the perfect cell, with the atoms held. Those are the states that were stable in r²SCAN or might become so, and the hybrid hasn't tested any other charge. The valence-band top is the perfect cell's highest level, moved by r²SCAN's step from its k-point to the true top, and the gap of 0.7 eV is HSE06's by our DFT code.", "At a charge of −1 it was run only without spin, between two states that have spin. So a lower state there may have been missed, and the level that skips it isn't settled.", "A charge of +2 isn't counted, since its last carriers may belong to the host, and stay near the defect only in so small a cell. But it may be a real state of the defect.", "A carrier is widely spread in the hybrid. In so small a cell its exchange with itself and the size correction then make its level too deep, so that isn't settled.", "As the Fermi level rises through the gap, the defect's charge seems to go from +2 to +1, then 0, then −2. (+2/+1) isn't settled, and came out 0.09 eV above the valence-band top and 0.61 eV below the conduction-band bottom. (+1/0) lies 0.11 eV above the valence-band top and 0.60 eV below the conduction-band bottom. (0/−2) isn't settled, and came out 0.43 eV above the valence-band top and 0.28 eV below the conduction-band bottom. It takes more than one electron at once, but there the charge −1 lies 0.09 eV higher, so near that a negative U isn't shown.", "Counting from the valence-band top, the study from r²SCAN's energies, in the same gap, has (+1/0) at 0.25 eV; (0/−3) at 0.56 eV. Not all of that study's levels are settled.", "At a charge of +1, one P atom nearby moves 1.3 Å towards the site, and then has 3 P at 2.22 to 2.40 Å. At a charge of 0, with one unpaired electron and 40% of the atoms' spin on one P, one P atom nearby moves 1.3 Å towards the site, and then has 3 P at 2.23 to 2.42 Å. At a charge of +2, with one unpaired electron and 46% of the atoms' spin on three P, one P atom nearby moves 1.3 Å towards the site, and then has 3 P at 2.21 to 2.42 Å. At a charge of −2, with one unpaired electron and 40% of the atoms' spin on two P, its 8 nearest P (at first 2.94 to 3.04 Å away) move by up to 0.6 Å outwards and 0.1 Å inwards.", "At a charge of −2 a carrier has a wide orbital, which in so small a cell gains up to 0.13 eV too much by exchange with itself, so it may be bound that much less.", "That near the valence-band top, and at so high a charge, (+2/+1) may not lie in the gap at all, given the error of the correction for the cell's size. That near the conduction-band bottom, and at so high a charge, (0/−2) may not lie in the gap at all, given the error of the correction for the cell's size.", "The study in r²SCAN has these doubts, which the hybrid hasn't tested. Two or more of the vacancy's holes can bond the anions around it in many ways, and the search began from few of those. In our tests on cations' vacancies a wider one lowered some states by over 1 eV, and changed the stable charges of 25 of 38, mostly by adding a positive one low in the gap. So at the charges that hold that many holes the energy may be too high, and a stable charge or a level may be missing or wrong.", "The remaining notes are on the crystal's structure and ground state.", "In r²SCAN, a gap as narrow as this crystal's is often half the real one, or less."]}, "run_times": {"this_property": ["Our DFT code, r²SCAN single point (12 atoms, 40 k-points): 6 s on 4 vCPUs (AMD EPYC).", "Our DFT code, HSE06 single point with band energies (12 atoms, 72 k-points, bands at 2 k-points): 1.7 min on 16 vCPUs (AMD EPYC).", "Our DFT code, r²SCAN single point with band energies (12 atoms, 90 k-points, bands at 4 k-points): 12 s on 4 vCPUs (AMD EPYC).", "Our DFT code, r²SCAN DFPT Γ-point phonons, permittivity and Born charges with their ground state (12 atoms, 108 k-points, further k-points of its own for the field's response): 1.8 min on 16 vCPUs (AMD EPYC).", "pydefect, finite-size charge corrections, 33 runs: 2 s each on 4 vCPUs, summing to 66 s.", "Its runs, timed or not, include those on the perfect crystal, and the semilocal search for the defect's structures."]}}